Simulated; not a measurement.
{"material": "amorphous Al₁O₀.₃₃N₀.₇₈ on 3C-SiC", "family": "amorphous insulators on silicon, germanium and other cubic channels", "design": {"channel": "3C-SiC", "host": "Al", "guest": null, "share": 0.1, "nitrogen": 0.7}, "what": "one periodic stack of amorphous Al₁O₀.₃₃N₀.₇₈ and 3C-SiC(001), with two interfaces", "formula": "Al56C60N54O23Si70", "method": "A stack is periodic, with two abrupt interfaces on 3C-SiC(001), and has no native oxide, interlayer, hydrogen or fixed charge. Both of the channel's faces end in Si. The insulator has just enough extra anions to take the electrons of the faces' cut bonds. The insulator was melted and quenched between the faces by the learned potential PET-MAD, with every mass set to 25 u, under restraints that keep the channel whole, its back bonds free of anions, the anions apart and the film unpolarised. Then r²SCAN relaxed it for up to about eight steps at one k-point, with the channel's inner planes held, and lined up the two sides by the potentials at their atoms. The insulator's edges are medians over 6 cells of the glass alone, which PET-MAD quenched and r²SCAN relaxed. They are from PBE0 with 1/ε∞ of exact exchange, in one snapshot of PET-MAD's zero-point and 300 K vibrations. The channel's edges are HSE06's at r²SCAN's lattice, with the valence edge raised as spin–orbit coupling raises r²SCAN's. The code is our DFT code, but for the channel's lattice and spin–orbit shift and the glass's ε∞, which are VASP's.", "check_against_measurements": {"summary": "This method failed its check, against internal photoemission from one group on 12 channels and photoemission from seven groups on silicon. Between channels, a change in the insulator's conduction edge over the channel's valence edge was 0.68 eV off (root mean square), where 0.5 was allowed and predicting no change gives 0.70. A change of insulator was 0.69 eV off for electrons, against 0.64, and 0.87 for holes, against 0.92. Without silica, both were about twice as far off as predicting no change. Against internal photoemission, the conduction edges of insulators other than silica lay 0.5 eV too low on silicon, on average, and 0.5 eV too high on germanium. Barriers for holes were 0.7 eV too high on average, and Al₂O₃'s and HfO₂'s on silicon 0.9 to 2.3 eV too high. Nine of the alloy channels weren't compared, SiGe among them. The channel's gap, which the barrier for electrons subtracts, is unchecked, as are the density, the permittivity and the bonds.", "properties": {}}, "caveats": ["The potential feels no long-range field, and it sets where the ions near the interface end up, and so the interface's dipole. Melting eight pairs again in r²SCAN moved their mean barriers by up to 0.7 eV, and the standard errors leave that out.", "A stack has a gap if r²SCAN gives it over 0.3 eV at its one k-point. The others are averaged in, and the mean is unsound if they are the majority.", "By our own rule, a cell is partly crystallised if its cations' strongest Bragg peak is over half a perfect crystal's. Glassy ones have 0.15 to 0.4 of it, and some lie between.", "The hybrid's gaps of these glasses can miss those of real films by about 2 eV either way. Silica's is 9.9 eV against a measured 8.9 (Afanas'ev and Stesmans, 2000)."], "this_stack": {"electron_barrier_ev": 1.715, "hole_barrier_ev": 0.426, "r2scan_gap_at_one_k_point_ev": 1.87}, "mean_of_all_stacks": {"electron_barrier_ev": 1.526, "hole_barrier_ev": 0.616, "percent_with_a_gap": 100.0}, "partly_crystallised": false, "strongest_bragg_peak_of_the_cations": 0.366, "mean_atom_of_the_channel_faces": {"bonds_to_insulator_anions": 2.05, "bonds_to_insulator_cations": 0.0, "bonds_along_the_face": 0.0, "share_with_under_four_bonds": 0.0}, "largest_force_left_ev_angstrom": 0.044, "quench_ps": 13.8, "structure_from_learned_potential": {"lattice_angstrom": [[8.708, 4.354, 0.0], [-4.354, 8.708, 0.0], [0.0, 0.0, 30.659]], "sites_fractional": [["Si", 0.999, 0.001, 0.4255], ["Si", 0.3005, 0.103, 0.4261], ["Si", 0.2028, 0.4013, 0.4303], ["Si", 0.505, 0.5018, 0.4253], ["Si", 0.4059, 0.8044, 0.4249], ["Si", 0.7018, 0.9, 0.4254], ["Si", 0.6059, 0.1956, 0.4262], ["Si", 0.8983, 0.2972, 0.4299], ["Si", 0.797, 0.5984, 0.4241], ["Si", 0.107, 0.7017, 0.4239], ["C", 0.2498, 0.2537, 0.3922], ["C", 0.3508, 0.953, 0.3903], ["C", 0.4512, 0.6516, 0.3904], ["C", 0.5527, 0.3479, 0.3909], ["C", 0.6518, 0.0488, 0.3898], ["C", 0.7524, 0.75, 0.3903], ["C", 0.8525, 0.4469, 0.3916], ["C", 0.9514, 0.1522, 0.3916], ["C", 0.0509, 0.8503, 0.3906], ["C", 0.1531, 0.5478, 0.3919], ["Si", 0.1007, 0.2014, 0.3558], ["Si", 0.2014, 0.9012, 0.3548], ["Si", 0.3015, 0.5996, 0.3551], ["Si", 0.4008, 0.3005, 0.3556], ["Si", 0.5013, 0.0009, 0.3547], ["Si", 0.6009, 0.7003, 0.3547], ["Si", 0.7013, 0.3988, 0.3553], ["Si", 0.8015, 0.1012, 0.3551], ["Si", 0.9008, 0.8003, 0.3546], ["Si", 0.0013, 0.4982, 0.3556], ["C", 0.15, 0.05, 0.3195], ["C", 0.45, 0.15, 0.3195], ["C", 0.35, 0.45, 0.3195], ["C", 0.65, 0.55, 0.3195], ["C", 0.55, 0.85, 0.3195], ["C", 0.85, 0.95, 0.3195], ["C", 0.75, 0.25, 0.3195], ["C", 0.05, 0.35, 0.3195], ["C", 0.95, 0.65, 0.3195], ["C", 0.25, 0.75, 0.3195], ["Si", 0.0, 0.0, 0.284], ["Si", 0.3, 0.1, 0.284], ["Si", 0.2, 0.4, 0.284], ["Si", 0.5, 0.5, 0.284], ["Si", 0.4, 0.8, 0.284], ["Si", 0.7, 0.9, 0.284], ["Si", 0.6, 0.2, 0.284], ["Si", 0.9, 0.3, 0.284], ["Si", 0.8, 0.6, 0.284], ["Si", 0.1, 0.7, 0.284], ["C", 0.25, 0.25, 0.2485], ["C", 0.35, 0.95, 0.2485], ["C", 0.45, 0.65, 0.2485], ["C", 0.55, 0.35, 0.2485], ["C", 0.65, 0.05, 0.2485], ["C", 0.75, 0.75, 0.2485], ["C", 0.85, 0.45, 0.2485], ["C", 0.95, 0.15, 0.2485], ["C", 0.05, 0.85, 0.2485], ["C", 0.15, 0.55, 0.2485], ["Si", 0.1, 0.2, 0.213], ["Si", 0.2, 0.9, 0.213], ["Si", 0.3, 0.6, 0.213], ["Si", 0.4, 0.3, 0.213], ["Si", 0.5, 1.0, 0.213], ["Si", 0.6, 0.7, 0.213], ["Si", 0.7, 0.4, 0.213], ["Si", 0.8, 0.1, 0.213], ["Si", 0.9, 0.8, 0.213], ["Si", 1.0, 0.5, 0.213], ["C", 0.15, 0.05, 0.1775], ["C", 0.45, 0.15, 0.1775], ["C", 0.35, 0.45, 0.1775], ["C", 0.65, 0.55, 0.1775], ["C", 0.55, 0.85, 0.1775], ["C", 0.85, 0.95, 0.1775], ["C", 0.75, 0.25, 0.1775], ["C", 0.05, 0.35, 0.1775], ["C", 0.95, 0.65, 0.1775], ["C", 0.25, 0.75, 0.1775], ["Si", 0.0, 0.0, 0.142], ["Si", 0.3, 0.1, 0.142], ["Si", 0.2, 0.4, 0.142], ["Si", 0.5, 0.5, 0.142], ["Si", 0.4, 0.8, 0.142], ["Si", 0.7, 0.9, 0.142], ["Si", 0.6, 0.2, 0.142], ["Si", 0.9, 0.3, 0.142], ["Si", 0.8, 0.6, 0.142], ["Si", 0.1, 0.7, 0.142], ["C", 0.25, 0.25, 0.1065], ["C", 0.35, 0.95, 0.1065], ["C", 0.45, 0.65, 0.1065], ["C", 0.55, 0.35, 0.1065], ["C", 0.65, 0.05, 0.1065], ["C", 0.75, 0.75, 0.1065], ["C", 0.85, 0.45, 0.1065], ["C", 0.95, 0.15, 0.1065], ["C", 0.05, 0.85, 0.1065], ["C", 0.15, 0.55, 0.1065], ["Si", 0.0992, 0.2021, 0.0706], ["Si", 0.1988, 0.9031, 0.0714], ["Si", 0.2986, 0.6038, 0.0714], ["Si", 0.4022, 0.302, 0.0693], ["Si", 0.5012, 0.0025, 0.0702], ["Si", 0.5992, 0.6987, 0.072], ["Si", 0.698, 0.397, 0.0696], ["Si", 0.8, 0.1, 0.07], ["Si", 0.9011, 0.7991, 0.0715], ["Si", 0.9996, 0.5, 0.0715], ["C", 0.1494, 0.0537, 0.0343], ["C", 0.4571, 0.1546, 0.0318], ["C", 0.3468, 0.4564, 0.0349], ["C", 0.6473, 0.5493, 0.0357], ["C", 0.5476, 0.8467, 0.0374], ["C", 0.8537, 0.9485, 0.0356], ["C", 0.7505, 0.248, 0.031], ["C", 0.047, 0.3533, 0.0337], ["C", 0.9504, 0.6473, 0.0358], ["C", 0.2471, 0.755, 0.036], ["Si", 0.9999, 0.9993, 0.9992], ["Si", 0.3034, 0.1035, 0.0008], ["Si", 0.1962, 0.4102, 0.0001], ["Si", 0.4932, 0.52, 0.9993], ["Si", 0.3981, 0.8078, 0.0008], ["Si", 0.7014, 0.8852, 0.0037], ["Si", 0.6156, 0.1875, 0.9881], ["Si", 0.9003, 0.2998, 0.9972], ["Si", 0.7979, 0.597, 0.0013], ["Si", 0.0982, 0.7046, 0.0015], ["N", 0.6541, 0.5521, 0.4533], ["Al", 0.5784, 0.8307, 0.8563], ["Al", 0.6262, 0.9979, 0.7325], ["Al", 0.8268, 0.6487, 0.5829], ["Al", 0.6759, 0.3609, 0.8195], ["N", 0.0586, 0.9809, 0.533], ["O", 0.3191, 0.1808, 0.7516], ["N", 0.9557, 0.5539, 0.6176], ["Al", 0.9459, 0.9919, 0.7398], ["N", 0.9491, 0.8584, 0.6958], ["N", 0.9039, 0.1327, 0.8536], ["N", 0.1425, 0.5636, 0.966], ["Al", 0.7874, 0.7541, 0.9179], ["O", 0.6372, 0.183, 0.8302], ["Al", 0.8016, 0.4983, 0.6519], ["O", 0.257, 0.7613, 0.774], ["N", 0.1508, 0.0525, 0.4555], ["Al", 0.8074, 0.9022, 0.6554], ["Al", 0.6476, 0.9346, 0.5887], ["N", 0.9259, 0.661, 0.8897], ["O", 0.6412, 0.441, 0.8722], ["N", 0.7246, 0.0522, 0.6297], ["O", 0.2826, 0.98, 0.8248], ["N", 0.4676, 0.7091, 0.8286], ["Al", 0.0872, 0.0493, 0.8319], ["Al", 0.486, 0.8126, 0.6774], ["N", 0.1467, 0.2698, 0.821], ["Al", 0.491, 0.6419, 0.5909], ["N", 0.3765, 0.2089, 0.8875], ["N", 0.3462, 0.8688, 0.5281], ["N", 0.0281, 0.0586, 0.6301], ["Al", 0.2871, 0.9917, 0.758], ["Al", 0.2488, 0.3443, 0.8636], ["N", 0.2498, 0.7572, 0.4559], ["N", 0.8933, 0.2218, 0.5491], ["Al", 0.2665, 0.7083, 0.7171], ["N", 0.5951, 0.3485, 0.5288], ["O", 0.5894, 0.4423, 0.7787], ["Al", 0.4261, 0.3096, 0.4955], ["Al", 0.8468, 0.0973, 0.912], ["N", 0.4602, 0.6692, 0.7204], ["Al", 0.5544, 0.1517, 0.881], ["N", 0.1364, 0.0443, 0.8987], ["N", 0.956, 0.1505, 0.9657], ["Al", 0.174, 0.1805, 0.624], ["N", 0.6602, 0.5639, 0.6068], ["Al", 0.3219, 0.6666, 0.5091], ["N", 0.1679, 0.5641, 0.5255], ["Al", 0.1895, 0.9152, 0.498], ["O", 0.3102, 0.0702, 0.6022], ["Al", 0.294, 0.6388, 0.9263], ["Al", 0.691, 0.3896, 0.927], ["O", 0.5077, 0.9755, 0.8813], ["Al", 0.8723, 0.1527, 0.609], ["N", 0.6854, 0.2011, 0.9253], ["Al", 0.1094, 0.2005, 0.9289], ["O", 0.8672, 0.9189, 0.9149], ["N", 0.2875, 0.8937, 0.6966], ["Al", 0.6353, 0.1991, 0.6509], ["Al", 0.6559, 0.5232, 0.512], ["O", 0.8753, 0.6675, 0.7771], ["O", 0.6262, 0.7056, 0.8956], ["Al", 0.2356, 0.4252, 0.5604], ["N", 0.7867, 0.3213, 0.6269], ["Al", 0.5769, 0.5176, 0.7273], ["Al", 0.9311, 0.3968, 0.5797], ["Al", 0.2282, 0.7985, 0.8321], ["N", 0.0428, 0.8581, 0.8356], ["Al", 0.6342, 0.3832, 0.5887], ["N", 0.5888, 0.0581, 0.5432], ["N", 0.4532, 0.1463, 0.4586], ["Al", 0.7739, 0.0567, 0.8176], ["Al", 0.0101, 0.9101, 0.5845], ["N", 0.0974, 0.0498, 0.7649], ["Al", 0.1366, 0.421, 0.6937], ["N", 0.2504, 0.2607, 0.9694], ["O", 0.1046, 0.3264, 0.5911], ["O", 0.0537, 0.8505, 0.974], ["N", 0.6709, 0.8471, 0.6958], ["N", 0.3551, 0.4879, 0.8936], ["Al", 0.996, 0.518, 0.9224], ["Al", 0.3926, 0.3354, 0.931], ["N", 0.5517, 0.8587, 0.4549], ["O", 0.8518, 0.9464, 0.4496], ["Al", 0.9787, 0.3049, 0.8446], ["Al", 0.0053, 0.5258, 0.4983], ["N", 0.3272, 0.535, 0.6037], ["Al", 0.4313, 0.1708, 0.5714], ["N", 0.5035, 0.2782, 0.6155], ["N", 0.4888, 0.8236, 0.6131], ["N", 0.4305, 0.6625, 0.9703], ["N", 0.2427, 0.7858, 0.8938], ["N", 0.7518, 0.2342, 0.4577], ["N", 0.0445, 0.358, 0.4624], ["Al", 0.8135, 0.7316, 0.7226], ["Al", 0.4021, 0.238, 0.7063], ["Al", 0.3179, 0.8898, 0.5895], ["N", 0.172, 0.5953, 0.6832], ["O", 0.5538, 0.137, 0.6995], ["N", 0.541, 0.3812, 0.966], ["N", 0.752, 0.7425, 0.9754], ["Al", 0.8959, 0.7497, 0.8311], ["O", 0.487, 0.3988, 0.6935], ["Al", 0.8926, 0.48, 0.7578], ["O", 0.7421, 0.8741, 0.8339], ["Al", 0.3868, 0.4054, 0.6431], ["Al", 0.1434, 0.6253, 0.6251], ["N", 0.8257, 0.8347, 0.5939], ["Al", 0.4492, 0.7583, 0.7736], ["Al", 0.1188, 0.9033, 0.6653], ["N", 0.783, 0.0447, 0.7593], ["O", 0.9579, 0.6452, 0.4523], ["O", 0.6491, 0.0201, 0.9776], ["N", 0.1527, 0.8107, 0.6113], ["Al", 0.1397, 0.235, 0.7639], ["O", 0.4975, 0.6227, 0.531], ["N", 0.2529, 0.2886, 0.668], ["Al", 0.0577, 0.8618, 0.8984], ["N", 0.8457, 0.4519, 0.9639], ["O", 0.8542, 0.3967, 0.8103], ["O", 0.4798, 0.9382, 0.7631], ["Al", 0.318, 0.0073, 0.8838], ["N", 0.0652, 0.3609, 0.8979], ["Al", 0.0657, 0.164, 0.5198], ["Al", 0.7239, 0.2039, 0.5183], ["N", 0.3627, 0.4492, 0.4572], ["Al", 0.5127, 0.5777, 0.8689], ["N", 0.7697, 0.5431, 0.7098], ["O", 0.3501, 0.9569, 0.9754], ["N", 0.0322, 0.3692, 0.7374], ["N", 0.2984, 0.2601, 0.5353], ["Al", 0.4909, 0.9679, 0.5006], ["N", 0.8458, 0.5318, 0.5333]]}, "structure_after_r2scan": {"lattice_angstrom": [[8.708, 4.354, 0.0], [-4.354, 8.708, 0.0], [0.0, 0.0, 30.659]], "sites_fractional": [["Si", 0.9983, 0.0002, 0.4255], ["Si", 0.2995, 0.1028, 0.4265], ["Si", 0.2022, 0.4008, 0.4304], ["Si", 0.5048, 0.5015, 0.4255], ["Si", 0.4051, 0.8037, 0.425], ["Si", 0.7007, 0.8993, 0.4253], ["Si", 0.605, 0.195, 0.4263], ["Si", 0.8977, 0.2966, 0.4299], ["Si", 0.7964, 0.5978, 0.4243], ["Si", 0.1062, 0.7008, 0.424], ["C", 0.2496, 0.2531, 0.3924], ["C", 0.3499, 0.9528, 0.3906], ["C", 0.4506, 0.651, 0.3906], ["C", 0.5522, 0.3477, 0.3911], ["C", 0.651, 0.0485, 0.3899], ["C", 0.752, 0.7494, 0.3904], ["C", 0.8518, 0.4469, 0.3917], ["C", 0.9511, 0.1517, 0.3916], ["C", 0.0505, 0.8495, 0.3907], ["C", 0.1526, 0.5476, 0.3919], ["Si", 0.1004, 0.2011, 0.3559], ["Si", 0.201, 0.901, 0.355], ["Si", 0.3011, 0.5994, 0.3553], ["Si", 0.4006, 0.3005, 0.3558], ["Si", 0.5006, 0.0007, 0.3549], ["Si", 0.6005, 0.7, 0.3549], ["Si", 0.701, 0.3986, 0.3554], ["Si", 0.801, 0.101, 0.3553], ["Si", 0.9004, 0.8001, 0.3548], ["Si", 0.0008, 0.498, 0.3558], ["C", 0.15, 0.05, 0.3195], ["C", 0.45, 0.15, 0.3195], ["C", 0.35, 0.45, 0.3195], ["C", 0.65, 0.55, 0.3195], ["C", 0.55, 0.85, 0.3195], ["C", 0.85, 0.95, 0.3195], ["C", 0.75, 0.25, 0.3195], ["C", 0.05, 0.35, 0.3195], ["C", 0.95, 0.65, 0.3195], ["C", 0.25, 0.75, 0.3195], ["Si", 0.0, 0.0, 0.284], ["Si", 0.3, 0.1, 0.284], ["Si", 0.2, 0.4, 0.284], ["Si", 0.5, 0.5, 0.284], ["Si", 0.4, 0.8, 0.284], ["Si", 0.7, 0.9, 0.284], ["Si", 0.6, 0.2, 0.284], ["Si", 0.9, 0.3, 0.284], ["Si", 0.8, 0.6, 0.284], ["Si", 0.1, 0.7, 0.284], ["C", 0.25, 0.25, 0.2485], ["C", 0.35, 0.95, 0.2485], ["C", 0.45, 0.65, 0.2485], ["C", 0.55, 0.35, 0.2485], ["C", 0.65, 0.05, 0.2485], ["C", 0.75, 0.75, 0.2485], ["C", 0.85, 0.45, 0.2485], ["C", 0.95, 0.15, 0.2485], ["C", 0.05, 0.85, 0.2485], ["C", 0.15, 0.55, 0.2485], ["Si", 0.1, 0.2, 0.213], ["Si", 0.2, 0.9, 0.213], ["Si", 0.3, 0.6, 0.213], ["Si", 0.4, 0.3, 0.213], ["Si", 0.5, 1.0, 0.213], ["Si", 0.6, 0.7, 0.213], ["Si", 0.7, 0.4, 0.213], ["Si", 0.8, 0.1, 0.213], ["Si", 0.9, 0.8, 0.213], ["Si", 1.0, 0.5, 0.213], ["C", 0.15, 0.05, 0.1775], ["C", 0.45, 0.15, 0.1775], ["C", 0.35, 0.45, 0.1775], ["C", 0.65, 0.55, 0.1775], ["C", 0.55, 0.85, 0.1775], ["C", 0.85, 0.95, 0.1775], ["C", 0.75, 0.25, 0.1775], ["C", 0.05, 0.35, 0.1775], ["C", 0.95, 0.65, 0.1775], ["C", 0.25, 0.75, 0.1775], ["Si", 0.0, 0.0, 0.142], ["Si", 0.3, 0.1, 0.142], ["Si", 0.2, 0.4, 0.142], ["Si", 0.5, 0.5, 0.142], ["Si", 0.4, 0.8, 0.142], ["Si", 0.7, 0.9, 0.142], ["Si", 0.6, 0.2, 0.142], ["Si", 0.9, 0.3, 0.142], ["Si", 0.8, 0.6, 0.142], ["Si", 0.1, 0.7, 0.142], ["C", 0.25, 0.25, 0.1065], ["C", 0.35, 0.95, 0.1065], ["C", 0.45, 0.65, 0.1065], ["C", 0.55, 0.35, 0.1065], ["C", 0.65, 0.05, 0.1065], ["C", 0.75, 0.75, 0.1065], ["C", 0.85, 0.45, 0.1065], ["C", 0.95, 0.15, 0.1065], ["C", 0.05, 0.85, 0.1065], ["C", 0.15, 0.55, 0.1065], ["Si", 0.0991, 0.2016, 0.0706], ["Si", 0.1988, 0.9025, 0.0713], ["Si", 0.2987, 0.6031, 0.0713], ["Si", 0.4018, 0.3015, 0.0693], ["Si", 0.501, 0.0019, 0.0701], ["Si", 0.5991, 0.6982, 0.0719], ["Si", 0.6978, 0.3968, 0.0697], ["Si", 0.7998, 0.0998, 0.0699], ["Si", 0.9009, 0.7988, 0.0714], ["Si", 0.9995, 0.4998, 0.0714], ["C", 0.1486, 0.0527, 0.0345], ["C", 0.4564, 0.1541, 0.0321], ["C", 0.3464, 0.4553, 0.0352], ["C", 0.6467, 0.5484, 0.036], ["C", 0.5471, 0.8458, 0.0376], ["C", 0.853, 0.9479, 0.0358], ["C", 0.75, 0.248, 0.0316], ["C", 0.0466, 0.3528, 0.0341], ["C", 0.9498, 0.6466, 0.0359], ["C", 0.2468, 0.7541, 0.0362], ["Si", 0.999, 0.9982, 0.9996], ["Si", 0.3027, 0.1024, 0.0013], ["Si", 0.1956, 0.409, 0.0005], ["Si", 0.4927, 0.5183, 0.9998], ["Si", 0.3981, 0.8057, 0.001], ["Si", 0.7006, 0.8845, 0.004], ["Si", 0.6153, 0.1875, 0.9888], ["Si", 0.8995, 0.299, 0.9979], ["Si", 0.7967, 0.5964, 0.0017], ["Si", 0.0979, 0.703, 0.0019], ["N", 0.6541, 0.5517, 0.4539], ["Al", 0.5759, 0.826, 0.8571], ["Al", 0.6236, 0.9935, 0.7333], ["Al", 0.8254, 0.6443, 0.5839], ["Al", 0.6742, 0.3549, 0.8201], ["N", 0.0549, 0.9733, 0.5328], ["O", 0.3163, 0.1756, 0.7522], ["N", 0.9532, 0.5488, 0.6187], ["Al", 0.9434, 0.9854, 0.741], ["N", 0.945, 0.854, 0.6964], ["N", 0.9016, 0.1293, 0.855], ["N", 0.1417, 0.5617, 0.9667], ["Al", 0.7853, 0.7527, 0.9181], ["O", 0.6354, 0.1778, 0.8316], ["Al", 0.7983, 0.4936, 0.6525], ["O", 0.255, 0.7591, 0.775], ["N", 0.1491, 0.0522, 0.4562], ["Al", 0.8029, 0.8968, 0.6562], ["Al", 0.6447, 0.9302, 0.5892], ["N", 0.9238, 0.6582, 0.8906], ["O", 0.639, 0.4355, 0.8729], ["N", 0.7218, 0.0474, 0.6303], ["O", 0.2804, 0.9763, 0.8263], ["N", 0.4659, 0.7038, 0.8293], ["Al", 0.0883, 0.0467, 0.8331], ["Al", 0.4812, 0.8093, 0.6784], ["N", 0.1447, 0.2619, 0.8223], ["Al", 0.4892, 0.6384, 0.5919], ["N", 0.3745, 0.204, 0.889], ["N", 0.3446, 0.866, 0.5285], ["N", 0.0258, 0.0545, 0.6302], ["Al", 0.2845, 0.9856, 0.7588], ["Al", 0.2465, 0.3388, 0.8646], ["N", 0.2484, 0.756, 0.4561], ["N", 0.8916, 0.2167, 0.5494], ["Al", 0.2631, 0.7044, 0.7181], ["N", 0.5952, 0.3469, 0.5293], ["O", 0.5869, 0.4359, 0.7794], ["Al", 0.4261, 0.3086, 0.4959], ["Al", 0.8456, 0.0947, 0.9131], ["N", 0.4567, 0.6644, 0.7213], ["Al", 0.5518, 0.1463, 0.8822], ["N", 0.1351, 0.0408, 0.9005], ["N", 0.9545, 0.1497, 0.9667], ["Al", 0.1711, 0.1767, 0.624], ["N", 0.6581, 0.5596, 0.6078], ["Al", 0.3217, 0.6639, 0.5093], ["N", 0.1674, 0.5612, 0.5256], ["Al", 0.1876, 0.9103, 0.4979], ["O", 0.3071, 0.0662, 0.6023], ["Al", 0.2926, 0.6355, 0.9267], ["Al", 0.69, 0.3866, 0.9277], ["O", 0.5054, 0.9697, 0.8831], ["Al", 0.8699, 0.1472, 0.6094], ["N", 0.6833, 0.1981, 0.9265], ["Al", 0.1084, 0.1978, 0.9298], ["O", 0.8662, 0.9169, 0.9166], ["N", 0.2847, 0.889, 0.6971], ["Al", 0.6327, 0.1943, 0.6514], ["Al", 0.6564, 0.5212, 0.5126], ["O", 0.8723, 0.6633, 0.778], ["O", 0.6246, 0.7, 0.8962], ["Al", 0.2345, 0.4222, 0.5608], ["N", 0.7843, 0.3161, 0.627], ["Al", 0.5728, 0.5124, 0.7281], ["Al", 0.929, 0.3919, 0.5805], ["Al", 0.2252, 0.7954, 0.8331], ["N", 0.0406, 0.8554, 0.8366], ["Al", 0.6311, 0.3793, 0.5895], ["N", 0.5864, 0.0559, 0.544], ["N", 0.4522, 0.1456, 0.459], ["Al", 0.7724, 0.0519, 0.8188], ["Al", 0.0074, 0.9053, 0.585], ["N", 0.0952, 0.0435, 0.7657], ["Al", 0.1329, 0.4153, 0.6944], ["N", 0.2494, 0.2591, 0.9703], ["O", 0.103, 0.3236, 0.5912], ["O", 0.053, 0.8488, 0.9748], ["N", 0.6669, 0.8425, 0.6967], ["N", 0.3532, 0.4837, 0.8941], ["Al", 0.9948, 0.5156, 0.9231], ["Al", 0.3919, 0.3322, 0.9317], ["N", 0.5509, 0.8584, 0.455], ["O", 0.8509, 0.9454, 0.4493], ["Al", 0.9764, 0.3004, 0.8455], ["Al", 0.0045, 0.5233, 0.4986], ["N", 0.3251, 0.5315, 0.6044], ["Al", 0.4291, 0.1666, 0.5719], ["N", 0.5008, 0.274, 0.6162], ["N", 0.4861, 0.8201, 0.6138], ["N", 0.4297, 0.6601, 0.9708], ["N", 0.2415, 0.7838, 0.8948], ["N", 0.7507, 0.2335, 0.4579], ["N", 0.0431, 0.3569, 0.4623], ["Al", 0.8093, 0.7266, 0.7233], ["Al", 0.3983, 0.232, 0.7067], ["Al", 0.3151, 0.8856, 0.5901], ["N", 0.1696, 0.5897, 0.6845], ["O", 0.551, 0.1318, 0.6999], ["N", 0.5402, 0.3785, 0.9667], ["N", 0.7501, 0.7414, 0.9759], ["Al", 0.8948, 0.7458, 0.832], ["O", 0.4819, 0.394, 0.6943], ["Al", 0.8894, 0.4755, 0.7585], ["O", 0.7405, 0.87, 0.8356], ["Al", 0.3833, 0.4008, 0.6437], ["Al", 0.1407, 0.6212, 0.6264], ["N", 0.8225, 0.8303, 0.5945], ["Al", 0.4469, 0.7534, 0.7744], ["Al", 0.1156, 0.8991, 0.666], ["N", 0.7807, 0.0399, 0.7604], ["O", 0.957, 0.6441, 0.4523], ["O", 0.6476, 0.02, 0.9787], ["N", 0.1503, 0.8064, 0.612], ["Al", 0.1374, 0.2288, 0.7648], ["O", 0.4968, 0.6198, 0.5318], ["N", 0.2495, 0.2834, 0.6684], ["Al", 0.0557, 0.859, 0.8994], ["N", 0.8446, 0.4505, 0.9647], ["O", 0.8522, 0.3916, 0.8113], ["O", 0.4773, 0.933, 0.7638], ["Al", 0.3156, 0.0001, 0.8855], ["N", 0.0641, 0.3578, 0.8987], ["Al", 0.0597, 0.1562, 0.5195], ["Al", 0.7222, 0.2023, 0.5187], ["N", 0.3629, 0.4484, 0.4575], ["Al", 0.5111, 0.5722, 0.8692], ["N", 0.7662, 0.538, 0.7107], ["O", 0.3501, 0.9555, 0.9762], ["N", 0.0297, 0.3639, 0.7385], ["N", 0.2998, 0.2584, 0.536], ["Al", 0.4889, 0.9665, 0.5009], ["N", 0.8454, 0.5283, 0.5339]]}, "definitions": "The barrier for holes is the channel's valence edge less the insulator's, and that for electrons is the insulator's conduction edge less the channel's. By our own rule, the glass's valence edge passes over one filled level for every 20 anions, which in oxides usually puts it 0.2 to 0.7 eV under the highest, and with nitrogen can put it further. Its conduction edge passes over up to as many empty levels that are spread over fewer than ten atoms.", "run_times": ["r²SCAN and HSE06 on the channel's crystal in our DFT code (8 atoms): 9 s on 16 vCPUs (AMD EPYC).", "melt, quench and vibrations of the glass with PET-MAD, 6 runs (135 atoms): 2,981 to 3,969 s each on 4 vCPUs (AMD EPYC).", "r²SCAN relaxation of the glass in our DFT code, 6 runs (135 atoms): 101 to 313 s each on 16 vCPUs (AMD EPYC, Intel Xeon).", "levels of the glass in our DFT code, once with HSE06 and twice with dielectric-dependent PBE0, 6 runs (135 atoms): 125 to 267 s each on 16 vCPUs (AMD EPYC).", "melt and quench of the insulator on the channel with PET-MAD, 10 runs (263 atoms): 1,132 to 1,681 s each on 16 vCPUs (AMD EPYC).", "r²SCAN relaxation of the stack in our DFT code, 10 runs (263 atoms): 69 to 194 s each on 16 vCPUs (AMD EPYC, Intel Xeon)."]}